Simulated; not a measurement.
{"material": "amorphous Y₀.₈Ga₀.₂O₁.₅ on 4H-SiC", "family": "amorphous insulators on GaN and silicon carbide", "design": {"channel": "4H-SiC", "host": "Y", "guest": "Ga", "share": 0.2, "nitrogen": 0}, "what": "one cell of amorphous Y₀.₈Ga₀.₂O₁.₅", "formula": "Ga8Y32O60", "method": "Quenched from the melt with the learned potential PET-MAD, which also gave the vibrations, and relaxed with its cell in r²SCAN (our DFT code). The gap with vibrations is from one snapshot, so its difference from the gap at rest is noisy. A gap is at Γ. It passes over one filled level for every 20 anions, and up to as many empty ones that are spread over fewer than ten atoms. The optical permittivity is from r²SCAN in VASP.", "check_against_measurements": {"summary": "Barriers for holes were compared with 18 photoemission values from three groups, mostly of simple oxides on GaN. A change of insulator within one group's values was 0.63 eV off, against 1.03 eV for predicting no change, but among the metal oxides alone it was hardly better than predicting no change. Barriers for electrons failed the same check (1.6 eV off, no better than no change), and oxynitrides, the interface's own dipole and the other properties are unchecked.", "properties": {"barrier for holes": {"bar": "missed, with an error in a change of 0.63 eV, where 0.5 was allowed and predicting no change gives 1.03", "least_change_taken_as_resolved": "0.65 eV"}}, "failed": {"barrier for electrons": "an error in a change of 1.63 eV, against a bar of 0.50 and 1.60 for predicting no change"}}, "known_limit": "Against 12 measured cases on GaN and SiC, ten of this method's conduction edges were within about 0.8 eV, as often high as low. MgO's was about 3 eV too low, and that of an oxide of Al and Ti 1.5 eV too high. So a change in the barrier for electrons between insulators was no better than predicting none.", "caveats": ["By our own rule, a cell is partly crystallised if its cations' strongest Bragg peak is over half a perfect crystal's. Glassy ones have 0.15 to 0.4 of it, and some lie between.", "The hybrid's gaps of these glasses can miss those of real films by about 2 eV either way. Silica's is 9.9 eV against a measured 8.9 (Afanas'ev and Stesmans, 2000), and MgO's barriers on GaN are 2.3 eV for holes and 0.1 for electrons, against a measured 1.2 and 2.8 (Supardan and colleagues, 2019)."], "quench_ps": 13.8, "partly_crystallised": false, "density_g_cm3": 5.031, "optical_permittivity_zz": 3.701, "gap_ev": {"r2scan": 3.938, "hse06": 4.954, "dielectric_dependent_pbe0": 5.873, "dielectric_dependent_pbe0_with_vibrations": 5.477}, "cations": {"Ga": {"anions_around": 4.25, "median_bond_angstrom": 1.857}, "Y": {"anions_around": 6.312, "median_bond_angstrom": 2.296}}, "largest_force_left_ev_angstrom": 0.043, "structure_from_learned_potential": {"lattice_angstrom": [[11.364, 0.0, 0.0], [0.0, 11.364, 0.0], [0.0, 0.0, 11.364]], "sites_fractional": [["Ga", 0.4772, 0.3244, 0.2085], ["Y", 0.6053, 0.8901, 0.5779], ["Ga", 0.1966, 0.2104, 0.1582], ["Y", 0.2933, 0.4045, 0.9887], ["Y", 0.5682, 0.5738, 0.057], ["O", 0.6109, 0.4293, 0.2625], ["O", 0.4169, 0.4644, 0.1306], ["Y", 0.3919, 0.1136, 0.7528], ["O", 0.0063, 0.0638, 0.4597], ["O", 0.7641, 0.7446, 0.5958], ["O", 0.1338, 0.306, 0.0395], ["O", 0.648, 0.8653, 0.7688], ["O", 0.4403, 0.0026, 0.9045], ["Y", 0.043, 0.4561, 0.1805], ["O", 0.9778, 0.183, 0.7362], ["O", 0.2199, 0.7977, 0.7624], ["O", 0.5855, 0.2061, 0.161], ["O", 0.8661, 0.4119, 0.8159], ["Y", 0.4075, 0.1296, 0.4414], ["O", 0.3604, 0.2789, 0.8477], ["Y", 0.0048, 0.2995, 0.8932], ["O", 0.533, 0.4446, 0.7295], ["Ga", 0.8862, 0.7615, 0.2156], ["O", 0.7911, 0.8893, 0.189], ["Y", 0.9463, 0.4232, 0.6393], ["O", 0.5026, 0.6726, 0.2313], ["Y", 0.9798, 0.2046, 0.3359], ["Y", 0.8452, 0.767, 0.7815], ["O", 0.9209, 0.3996, 0.0446], ["O", 0.7112, 0.2075, 0.4316], ["O", 0.4802, 0.701, 0.6344], ["O", 0.568, 0.9481, 0.1565], ["O", 0.2059, 0.0351, 0.7248], ["Y", 0.6951, 0.0349, 0.3075], ["O", 0.2833, 0.2649, 0.5802], ["Y", 0.7756, 0.2841, 0.1129], ["Y", 0.6734, 0.8434, 0.031], ["Y", 0.1416, 0.608, 0.7757], ["O", 0.3073, 0.5345, 0.848], ["O", 0.258, 0.7889, 0.1934], ["Y", 0.9356, 0.0055, 0.0857], ["O", 0.517, 0.736, 0.972], ["O", 0.022, 0.859, 0.192], ["O", 0.5278, 0.9744, 0.406], ["O", 0.0465, 0.3179, 0.5012], ["Y", 0.1051, 0.7472, 0.0564], ["Y", 0.4567, 0.826, 0.8173], ["Y", 0.4403, 0.86, 0.2747], ["O", 0.8789, 0.3588, 0.2695], ["O", 0.9667, 0.917, 0.7133], ["Y", 0.3457, 0.4074, 0.7111], ["O", 0.1423, 0.3066, 0.2789], ["O", 0.1568, 0.5408, 0.3345], ["Y", 0.6318, 0.5859, 0.6603], ["O", 0.5101, 0.1776, 0.6001], ["O", 0.1063, 0.8264, 0.4711], ["O", 0.2401, 0.5648, 0.5838], ["O", 0.7341, 0.3811, 0.6042], ["O", 0.7317, 0.6689, 0.0851], ["Y", 0.1137, 0.1597, 0.5987], ["Y", 0.2383, 0.3832, 0.429], ["Y", 0.2629, 0.8861, 0.5824], ["O", 0.893, 0.5217, 0.4635], ["O", 0.6761, 0.4192, 0.9955], ["O", 0.9943, 0.6771, 0.8964], ["O", 0.0855, 0.9274, 0.9612], ["Ga", 0.5438, 0.5575, 0.3352], ["Y", 0.9278, 0.9051, 0.5161], ["Y", 0.3038, 0.6078, 0.2279], ["Y", 0.45, 0.0805, 0.0821], ["O", 0.7534, 0.9648, 0.4808], ["O", 0.3478, 0.2413, 0.1097], ["O", 0.9953, 0.6209, 0.6473], ["O", 0.1077, 0.4123, 0.7631], ["O", 0.2441, 0.0383, 0.4698], ["O", 0.8671, 0.1646, 0.9689], ["O", 0.9596, 0.6345, 0.1456], ["O", 0.8287, 0.9106, 0.934], ["O", 0.3388, 0.0221, 0.2358], ["Y", 0.8419, 0.0649, 0.8045], ["Ga", 0.6642, 0.221, 0.5865], ["Ga", 0.1158, 0.9223, 0.8058], ["Y", 0.7491, 0.3959, 0.4022], ["O", 0.3485, 0.7763, 0.4354], ["O", 0.6549, 0.5846, 0.4501], ["O", 0.0905, 0.0933, 0.1961], ["O", 0.7025, 0.1755, 0.7398], ["O", 0.8962, 0.7478, 0.3798], ["O", 0.842, 0.1259, 0.2156], ["Y", 0.0676, 0.6404, 0.4697], ["Ga", 0.8021, 0.6544, 0.4681], ["O", 0.4033, 0.5289, 0.4117], ["Ga", 0.3715, 0.6442, 0.5252], ["Y", 0.85, 0.5569, 0.972], ["Y", 0.6847, 0.3577, 0.8126], ["Y", 0.1667, 0.9422, 0.3015], ["O", 0.1869, 0.5597, 0.0823], ["O", 0.7337, 0.6135, 0.8181], ["O", 0.4319, 0.9444, 0.6541], ["O", 0.394, 0.2924, 0.3443]]}, "structure_after_r2scan": {"lattice_angstrom": [[11.242, -0.231, 0.098], [-0.231, 11.356, -0.368], [0.098, -0.368, 11.296]], "sites_fractional": [["Ga", 0.4725, 0.3161, 0.2022], ["Y", 0.595, 0.8954, 0.5868], ["Ga", 0.185, 0.2132, 0.1409], ["Y", 0.2958, 0.3934, 0.9773], ["Y", 0.5669, 0.5712, 0.0571], ["O", 0.607, 0.4175, 0.2633], ["O", 0.4162, 0.4558, 0.1269], ["Y", 0.4494, 0.1186, 0.7687], ["O", 0.0046, 0.0591, 0.4419], ["O", 0.7739, 0.7569, 0.6128], ["O", 0.143, 0.2689, 0.9996], ["O", 0.6142, 0.8635, 0.781], ["O", 0.4107, 0.9953, 0.9106], ["Y", 0.0263, 0.4683, 0.1992], ["O", 0.9556, 0.1895, 0.7179], ["O", 0.2209, 0.8015, 0.7616], ["O", 0.5819, 0.1883, 0.1591], ["O", 0.8566, 0.423, 0.8159], ["Y", 0.4066, 0.1327, 0.4416], ["O", 0.4067, 0.2974, 0.8344], ["Y", 0.9953, 0.2979, 0.886], ["O", 0.5667, 0.4727, 0.7147], ["Ga", 0.8551, 0.7663, 0.2072], ["O", 0.7867, 0.9024, 0.1542], ["Y", 0.9441, 0.4114, 0.6407], ["O", 0.5022, 0.6653, 0.2365], ["Y", 0.9688, 0.2041, 0.3314], ["Y", 0.9156, 0.7627, 0.7846], ["O", 0.9262, 0.3989, 0.0462], ["O", 0.7338, 0.1885, 0.3983], ["O", 0.4734, 0.7113, 0.6364], ["O", 0.5529, 0.9262, 0.1324], ["O", 0.2134, 0.055, 0.7323], ["Y", 0.6825, 0.0418, 0.256], ["O", 0.2946, 0.2752, 0.5687], ["Y", 0.7742, 0.284, 0.1028], ["Y", 0.6797, 0.8305, 0.9888], ["Y", 0.1563, 0.5917, 0.781], ["O", 0.321, 0.5287, 0.8451], ["O", 0.2596, 0.7835, 0.1963], ["Y", 0.9406, 0.0046, 0.0708], ["O", 0.525, 0.6997, 0.927], ["O", 0.0083, 0.8617, 0.1947], ["O", 0.5585, 0.9654, 0.4023], ["O", 0.0522, 0.3157, 0.4957], ["Y", 0.1062, 0.7427, 0.0717], ["Y", 0.4207, 0.8242, 0.8199], ["Y", 0.443, 0.8526, 0.2804], ["O", 0.8694, 0.3621, 0.2732], ["O", 0.9953, 0.9251, 0.7043], ["Y", 0.3814, 0.4136, 0.6979], ["O", 0.1321, 0.3164, 0.2615], ["O", 0.1539, 0.5443, 0.3426], ["Y", 0.6279, 0.6541, 0.734], ["O", 0.535, 0.1713, 0.5873], ["O", 0.0868, 0.8248, 0.4718], ["O", 0.2391, 0.5649, 0.5866], ["O", 0.7599, 0.324, 0.6001], ["O", 0.7294, 0.6764, 0.103], ["Y", 0.1199, 0.1683, 0.6036], ["Y", 0.2361, 0.3827, 0.4233], ["Y", 0.2497, 0.8956, 0.5864], ["O", 0.8895, 0.5362, 0.4674], ["O", 0.6772, 0.4262, 0.9908], ["O", 0.017, 0.6624, 0.9097], ["O", 0.0956, 0.9161, 0.9649], ["Ga", 0.5444, 0.5523, 0.3362], ["Y", 0.9169, 0.9164, 0.5208], ["Y", 0.3009, 0.6012, 0.2293], ["Y", 0.4317, 0.0617, 0.0898], ["O", 0.7554, 0.0241, 0.5939], ["O", 0.3457, 0.2328, 0.1023], ["O", 0.0006, 0.6159, 0.6664], ["O", 0.1068, 0.4015, 0.7573], ["O", 0.2375, 0.0427, 0.4797], ["O", 0.8656, 0.1651, 0.9596], ["O", 0.9512, 0.6372, 0.1564], ["O", 0.8404, 0.9149, 0.9094], ["O", 0.3465, 0.0165, 0.262], ["Y", 0.8145, 0.0635, 0.7939], ["Ga", 0.6966, 0.1706, 0.5562], ["Ga", 0.1335, 0.9428, 0.8144], ["Y", 0.7408, 0.3911, 0.4109], ["O", 0.3395, 0.7776, 0.4414], ["O", 0.6492, 0.5764, 0.4571], ["O", 0.0949, 0.0897, 0.1942], ["O", 0.6453, 0.1587, 0.8063], ["O", 0.8308, 0.7801, 0.3743], ["O", 0.8448, 0.132, 0.1922], ["Y", 0.0719, 0.6382, 0.4894], ["Ga", 0.7895, 0.6623, 0.4733], ["O", 0.3971, 0.5285, 0.408], ["Ga", 0.3697, 0.6487, 0.5247], ["Y", 0.8527, 0.5569, 0.9809], ["Y", 0.6738, 0.3494, 0.7987], ["Y", 0.1539, 0.9492, 0.3097], ["O", 0.1826, 0.546, 0.0853], ["O", 0.765, 0.6735, 0.8621], ["O", 0.4264, 0.9486, 0.6555], ["O", 0.391, 0.2856, 0.3405]]}, "run_times": ["r²SCAN and HSE06 on the channel's crystal in our DFT code (8 atoms): 8 s on 16 vCPUs (Intel Xeon).", "melt, quench and vibrations of the glass with PET-MAD, 6 runs (100 atoms): 1,269 to 1,953 s each on 4 vCPUs (AMD EPYC).", "r²SCAN relaxation of the glass in our DFT code, 6 runs (100 atoms): 99 to 642 s each on 16 vCPUs (AMD EPYC, Intel Xeon).", "levels of the glass in our DFT code, once with HSE06 and twice with dielectric-dependent PBE0, 6 runs (100 atoms): 203 to 307 s each on 16 vCPUs (AMD EPYC).", "melt and quench of the insulator on the channel with PET-MAD, 10 runs (280 atoms): 1,130 to 2,402 s each on 16 vCPUs (AMD EPYC).", "r²SCAN relaxation of the stack in our DFT code, 10 runs (376 atoms): 203 to 528 s each on 16 vCPUs (AMD EPYC, Intel Xeon)."]}